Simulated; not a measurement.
{"formula": "Ti3Pt4Zn2", "space_group": "C2/m", "property": "relaxed structure and formation energy", "method": {"name": "r²SCAN", "program": "our DFT code", "known_error": "On alloys and other crystals with few anions or none in our tests, it missed measured formation enthalpies by 0.05 eV per atom and volumes by 1.5% on average. Its competing phases and elements may have used any of our builds. Put on one zero, their energies agreed within 0.13 meV per atom in nine of ten, but about one magnetic run in fifty ended in another state."}, "notes": ["A learned potential took the relaxation's first steps, and DFT finished it. No distortion of lower symmetry was looked for, except any that an order of spins or orbitals brings, so the crystal may be unstable against one.", "The values with spin–orbit coupling rest on a further run, with no atom moved. All the others leave it out. In our tests on six compounds, our DFT code and VASP differed by 0.01 eV per atom on average in the coupling's effect on the formation energy.", "The hull is built from a list of measured and predicted phases of these elements, in the same method. Most of those were relaxed by a learned potential and then loosely by DFT, which in a few left the potential's cell as it was.", "In our tests the cohesive energies of 22 transition metals missed by 0.4 eV per atom on average, and a compound carries its elements' errors in proportion.", "The states at the Fermi level are averaged over about 0.1 eV.", "A label such as Ti1 counts that element's sites, in the structure's order.", "The formation energy is relative to ω-Ti (lower in r²SCAN than its usual form), fcc Pt and hcp Zn.", "Our list of phases has no other structure of this formula, so none was compared."], "structure": {"cell": {"a": 7.733, "b": 4.518, "c": 8.241, "beta": 102.09}, "sites": [["Ti", "2a", 0, 0, 0], ["Ti", "4i", 0.3635, 0, 0.2474], ["Pt", "4i", 0.0371, 0, 0.3186], ["Pt", "4i", 0.3151, 0, 0.9229], ["Zn", "4i", 0.2762, 0, 0.5901]], "relaxed_in": "r²SCAN", "before_relaxation": {"source": "a calculated one from the Alexandria database", "space_group": "C2/m", "cell": {"a": 7.737, "b": 4.564, "c": 8.292, "beta": 101.45}, "sites": [["Ti", "2a", 0, 0, 0], ["Ti", "4i", 0.3623, 0, 0.2455], ["Pt", "4i", 0.0353, 0, 0.3183], ["Pt", "4i", 0.3169, 0, 0.9216], ["Zn", "4i", 0.2804, 0, 0.5883]]}}, "values": {"formation_energy_eV_per_atom": -0.805, "energy_above_hull_meV_per_atom": 83, "cohesive_energy_eV_per_atom": 5.22, "band_gap_eV": 0.0, "states_at_fermi_level_per_eV_per_atom": 0.72, "unenhanced_sommerfeld_coefficient_mJ_per_K2_per_mol_of_atoms": 1.7, "density_g_per_cm3": 12.44, "volume_Å3_per_atom": 15.64, "magnetic_order": "none", "formation_energy_with_spin_orbit_eV_per_atom": -0.791, "band_gap_with_spin_orbit_eV": 0.0, "states_at_fermi_level_with_spin_orbit_per_eV_per_atom": 0.71, "dimensions_of_bonding": 3, "is_polar": false, "nearest_neighbours_Å": {"Ti–Pt": 2.58, "Pt–Zn": 2.59}, "neighbours": {"Ti1": "8 Pt (2 at 2.58, 2 at 2.64 and 4 at 2.68 Å) and 6 Ti (2 at 3.11 and 4 at 3.36 Å)", "Ti2": "7 Pt at 2.62 to 3.10 Å, 4 Zn (1 at 2.83, 2 at 2.94 and 1 at 3.04 Å) and 3 Ti (1 at 3.11 and 2 at 3.36 Å)", "Pt1": "4 Ti (1 at 2.58, 2 at 2.63 and 1 at 2.71 Å), 4 Zn (1 at 2.59, 1 at 2.68 and 2 at 2.70 Å) and 2 Pt at 3.02 and 3.16 Å", "Pt2": "7 Ti at 2.62 to 3.10 Å, 1 Zn at 2.70 Å and 4 Pt (3 at 2.88 and 1 at 3.02 Å)", "Zn": "5 Pt (1 at 2.59, 1 at 2.68 and 3 at 2.70 Å), 2 Zn at 2.69 Å and 4 Ti (1 at 2.83, 2 at 2.94 and 1 at 3.04 Å)"}, "lowest_mixture_of_other_formulas": [{"formula": "TiPt2Zn", "space_group": "I4/mmm", "share_of_atoms": 0.444, "formation_energy_eV_per_atom": -0.906, "structure_is_from": "our own calculations"}, {"formula": "TiPtZn", "space_group": "Cmcm", "share_of_atoms": 0.333, "formation_energy_eV_per_atom": -0.786, "structure_is_by_analogy": true}, {"formula": "TiPt", "space_group": "P2_1/m", "share_of_atoms": 0.222, "formation_energy_eV_per_atom": -1.005, "structure_is_by_analogy": true}], "energy_above_that_mixture_meV_per_atom": 83}, "notes_on_the_results": {"notes": ["No lower state came from starting with parallel or opposed spins."]}, "run_times": {"relaxation_and_ground_state": ["The learned potential PET-MAD, first guess at the structure, which DFT may not use (9 atoms): 9 s on 4 vCPUs (Intel Xeon).", "Our DFT code, r²SCAN single point, 2 runs (9 atoms): 14 s (256 k-points, light settings) and 18 s (75 k-points, spin-polarised) on 4 vCPUs (AMD EPYC).", "Our DFT code, r²SCAN single point, 9 runs: from 9 s (9 atoms, 256 k-points, spin-polarised, light settings) to 24 s (18 atoms, 128 k-points, spin-polarised, light settings) on 16 vCPUs, summing to 2.2 min.", "Our DFT code, r²SCAN relaxation (9 atoms, 288 k-points, 6 steps): 10 s on 16 vCPUs (AMD EPYC).", "Our DFT code, r²SCAN single point with band energies (9 atoms, 324 k-points, bands at 458 k-points): 11 s on 16 vCPUs (AMD EPYC).", "Our DFT code, r²SCAN single point with density of states (9 atoms, 147 k-points, 1,176-point k-mesh for the density of states): 7 s on 16 vCPUs (AMD EPYC).", "Our DFT code, r²SCAN+SOC single point with density of states (9 atoms, 147 k-points, 1,176-point k-mesh for the density of states): 34 s on 16 vCPUs (AMD EPYC).", "Together these used 55 vCPU-minutes."]}}